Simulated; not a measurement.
{"formula": "Ba2AgAu3Bi4", "space_group": "P-4m2", "property": "orbital make-up of the electronic states", "method": {"name": "r²SCAN+rVV10, with Löwdin's projections of the states", "program": "our DFT code", "known_error": "In our tests on 61 crystals, our DFT code and VASP agreed within 0.05 eV on a centre and 1 point on a share nine times in ten, but another choice of orbitals often changes a share by 10 to 60% of itself, and typically moves a centre by 0.1 eV, or by 0.3 for an early metal's d and 0.7 for a metal's p."}, "notes": ["Our DFT code projects the states on free atoms' orbitals, made orthogonal by Löwdin's method, and our own script averages over energy, so counts and shares are approximate.", "A shell's centre is the mean energy of the middle 80% of its filled states, over all its element's atoms, and its marks are the means around their 10% and 90% points. Its count includes its share of the bonds, so a formally empty shell has one too.", "Energies are from the Fermi level, and states are counted down to −12 eV, or −17 for Ba 5p, Bi 6s and Bi 6p. A shell may have gaps between its marks, so its centre is a mean and needn't be a level. Weight in a distant band can pull a mark far out, and the centre too.", "Densities of states are of both spins, and are converged to about 5%, except beside narrow peaks and in dips. Those at the Fermi level are averaged over about 0.1 eV, so beside a steep edge they take in its tail.", "The rest of the states lies in shells that aren't named, such as most elements' outer s, or in no orbital, as between the atoms. Most metals' empty p shells aren't projected on, so their neighbours' counts and shares take in part of that weight.", "The empty d shell of Ba is projected on for the shares, and not for the counts.", "The d shell of Ba is wide enough to take in part of the neighbours' states, so its weight at the Fermi level can be too high.", "These states are calculated without spin–orbit coupling, which would split Au 5d, Ba 5p and Bi 6p."], "values": {"filled_shells": {"Ba 5p": {"electrons_per_atom": 6.0, "centre_eV": -14.12, "lower_mark_eV": -14.2, "upper_mark_eV": -13.8}, "Ag 4d": {"electrons_per_atom": 9.9, "centre_eV": -4.92, "lower_mark_eV": -5.5, "upper_mark_eV": -4.0}, "Au 5d": {"electrons_per_atom": 9.7, "centre_eV": -4.72, "lower_mark_eV": -5.5, "upper_mark_eV": -3.4}, "Bi 6s": {"electrons_per_atom": 1.9, "centre_eV": -11.13, "lower_mark_eV": -12.3, "upper_mark_eV": -5.4}, "Bi 6p": {"electrons_per_atom": 3.9, "centre_eV": -2.95, "lower_mark_eV": -5.9, "upper_mark_eV": -0.6}}, "states_at_the_fermi_level_per_eV_per_atom": 0.36, "mean_states_per_eV_per_atom_in_ranges_from_the_fermi_level": {"−1.5 to 0 eV": 0.44, "−0.3 to 0 eV": 0.4, "0 to 0.3 eV": 0.3, "0 to 1.5 eV": 0.31}, "shares_at_the_fermi_level_percent": {"Bi 6p": 60, "Ba 5d": 16, "Au 5d": 11, "Bi 6s": 2, "Ag 4d": 2, "the rest": 8}, "states_at_the_fermi_level_per_eV_per_atom_of_its_element": {"Ba 5d": 0.29, "Ag 4d": 0.076, "Au 5d": 0.13, "Bi 6s": 0.021, "Bi 6p": 0.54}}, "structure": {"cell": {"a": 4.961, "c": 11.61}, "sites": [["Ba", "2g", 0, 0.5, 0.2406], ["Ag", "1a", 0, 0, 0], ["Au", "1b", 0.5, 0.5, 0], ["Au", "2g", 0, 0.5, 0.633], ["Bi", "1c", 0.5, 0.5, 0.5], ["Bi", "1d", 0, 0, 0.5], ["Bi", "2g", 0, 0.5, 0.8713]], "relaxed_in": "r²SCAN+rVV10", "starting_structure": "a calculated one from the Alexandria database"}, "ground_state": {"method": "r²SCAN+rVV10", "program": "our DFT code", "energy_above_hull_meV_per_atom": 24, "magnetic_order": "none"}, "notes_on_the_results": {"notes": ["Within 1.5 eV of the Fermi level the density of states, per eV and atom and averaged over about 0.1 eV, is highest (0.65) at +1.40 eV. Within 1.5 eV of the Fermi level it is lowest (0.14) at +0.70 eV."]}, "run_times": {"this_property": ["Our DFT code, r²SCAN+rVV10 single point with density of states, 2 runs (10 atoms, 147 k-points, 1,014-point k-mesh for the density of states): 37 to 47 s each on 16 vCPUs (AMD EPYC).", "Of these, the runs added for the analysis of the shells (methods run: r²SCAN+rVV10) used 9.9 vCPU-minutes.", "Of these, the runs added for the analysis of the Fermi level (methods run: r²SCAN+rVV10) used 13 vCPU-minutes.", "A calculation may also rest on runs that weren't added for it."]}}